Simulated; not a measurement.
{"formula": "CaZn3O4", "space_group": "Amm2", "property": "spin–orbit splittings at the band edges", "method": {"name": "r²SCAN with spin–orbit coupling", "program": "dft", "known_error": "In our tests on 11 semiconductors with no atom heavier than tellurium, r²SCAN's split-off energies were typically 5% under the measured ones (in Carrier and Wei, arXiv:cond-mat/0403409), while its gaps are usually too narrow, and its spin splittings have had only one test against measurement (Sakano et al., arXiv:1205.3005)."}, "notes": ["The bands, and so the gap, were made self-consistent with spin–orbit coupling, with no atom moved.", "Coordinates of k are in the reciprocal axes of the conventional cell.", "The remaining notes are on the crystal's structure and ground state.", "The gap of an oxide of Zn, Cd, In or tetravalent Sn in r²SCAN is often half the real one."], "structure": {"cell": {"a": 3.318, "b": 7.494, "c": 8.043}, "sites": [["Ca", "2a", 0, 0, 0], ["Zn", "2a", 0, 0, 0.3939], ["Zn", "4e", 0.5, 0.202, 0.6757], ["O", "2b", 0.5, 0, 0.2429], ["O", "2b", 0.5, 0, 0.8198], ["O", "4d", 0, 0.2042, 0.5461]], "relaxed_in": "r²SCAN", "starting_structure": "a calculated one from the Alexandria database"}, "values": {"r²SCAN_gap_without_the_coupling_eV": 1.68, "r²SCAN_gap_with_the_coupling_eV": 1.68, "valence_top_at": "near k = (0, 0.25, 0)", "conduction_bottom_at": "Γ", "valence_spin_splitting_meV": 0, "conduction_spin_splitting_meV": 0, "conduction_spin_splitting_coefficient_α_eV_Å": "under 0.05"}, "ground_state": {"method": "r²SCAN", "program": "dft", "energy_above_hull_meV_per_atom": 97, "magnetic_order": "none"}, "notes_on_the_results": {"notes": ["Without the coupling, neither edge is a threefold level that lies clear of the other bands, so no split-off energy is given.", "Spins at the valence edge: the band's two branches lie within 1 meV of each other. The edge is a valley away from the k-points at which time reversal makes them meet, so it has no linear coefficient. Of such points the band comes nearest to the edge at Γ, 24 meV lower, near which its branches part by 2αk, with α of 0.06 eV Å along [0 1 0], under 0.05 along [1 0 0], and next to nothing at right angles to both.", "Spins at the conduction edge: the band's two branches lie within 1 meV of each other. Near Γ they have no splitting that is linear in k, or one with a coefficient under 0.05 eV Å. The fit gives about 0.024, which is too small to be resolved here."]}, "run_times": {"this_property": ["r²SCAN+SOC single point with band energies (8 atoms, 90 k-points, with a search for the band edges over many further k-points): 16 s on 16 vCPUs (AMD EPYC)."]}}